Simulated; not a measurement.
{"formula": "YbAg3Cl6", "space_group": "P-1", "property": "band gap", "method": {"name": "HSE06, without phonons or spin–orbit coupling", "program": "dft", "known_error": "We have no test on such magnets, and in our tests on 44 magnetic insulators of 3d metals HSE06 missed the measured gap by 0.7 eV on average."}, "notes": ["Whether the gap is direct is judged in the zone of the magnetic cell, which is twice as large as the crystal's primitive cell and folds its bands.", "Spin–orbit coupling, which is left out, splits a partly filled f shell, and may change this gap markedly.", "The remaining notes are on the crystal's structure and ground state.", "r²SCAN binds trivalent Yb too weakly, by about 0.6 eV for each Yb atom beyond its usual error, and divalent YbCl₂ by 0.4, in our tests against measurement. It also puts Yb's filled 4f levels too high, which narrows the gap of a compound of divalent Yb or closes it.", "r²SCAN+rVV10 can choose the wrong magnetic order, or give one to a crystal that really has none."], "structure": {"cell": {"a": 6.782, "b": 6.743, "c": 7.159, "alpha": 63.16, "beta": 90.77, "gamma": 60.27}, "sites": [["Ag", "1a", 0, 0, 0], ["Ag", "2i", 0.307, 0.3907, 0.9162], ["Yb", "1f", 0.5, 0, 0.5], ["Cl", "2i", 0.1104, 0.149, 0.2487], ["Cl", "2i", 0.2609, 0.1369, 0.7524], ["Cl", "2i", 0.3973, 0.4857, 0.2472]], "relaxed_in": "r²SCAN+rVV10", "starting_structure": "a calculated one from the Alexandria database"}, "values": {"band_gap_eV": 2.19, "gap_type": "indirect, but nearly direct", "least_direct_gap_eV": 2.21, "band_gap_with_spin_orbit_eV": null, "sizes_of_the_largest_moments_within_atomic_spheres_μB": {"Yb": 0.98}}, "ground_state": {"method": "r²SCAN+rVV10", "program": "dft", "energy_above_hull_meV_per_atom": 4, "band_gap_eV": 0.13, "band_gap_with_spin_orbit_eV": 0.14, "magnetic_order": "antiferromagnetic"}, "notes_on_the_results": {"notes": ["HSE06 with spin–orbit coupling isn't set up here for magnets. The change that the coupling makes in r²SCAN+rVV10 would leave a gap of 2.20 eV, but what it does to this partly filled shell there needn't hold in HSE06."]}, "run_times": {"this_property": ["HSE06 single point with band energies, 2 runs (20 atoms, 18 k-points, spin-polarised): 51 min (bands at 7 k-points) and 81 min (bands at 10 k-points) on 16 vCPUs (Intel Xeon)."]}}